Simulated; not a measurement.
{"formula": "CaLa2S2F4", "space_group": "I4/mmm", "property": "elastic stiffness", "method": {"name": "r²SCAN, from the stresses under strains of about 1% with the atoms relaxed, at 0 K", "program": "dft", "known_error": "In our tests of r²SCAN on semiconductors and insulators without moments, the bulk modulus was typically 6% from the measured one (167 crystals), and the shear modulus 4%, mostly too high (57)."}, "notes": ["The constants are the independent ones, in Voigt's notation, with x along a and y in the plane of a and b.", "The first three moduli are a polycrystal's, as Hill's means of Reuss's and Voigt's bounds, and they give the sound speeds and the Debye temperature. The hydrostatic bulk modulus is a single crystal's, in the limit of zero pressure. The minimum conductivity is Cahill's estimate of what vibrations alone would carry in the same solid fully disordered, at high temperature, and isn't the crystal's.", "An elastically stable crystal can still have unstable vibrations.", "The remaining notes are on the crystal's structure and ground state.", "The gap in r²SCAN is typically 20 to 30% too narrow, by our tests."], "structure": {"cell": {"a": 3.995, "c": 19.458}, "sites": [["Ca", "2a", 0, 0, 0], ["La", "4e", 0, 0, 0.3482], ["S", "4e", 0, 0, 0.1956], ["F", "8g", 0, 0.5, 0.0675]], "relaxed_in": "r²SCAN", "starting_structure": "a calculated one, made by putting other elements into a structure from the Materials Project or the Crystallography Open Database and relaxing it with the learned potential PET-OMat"}, "values": {"bulk_modulus_GPa": 95.0, "shear_modulus_GPa": 47.8, "young_modulus_GPa": 123, "poisson_ratio": 0.28, "elastically_stable": true, "elastic_constants_GPa": {"C11": 163, "C12": 64.9, "C13": 64.0, "C33": 144, "C44": 43.4, "C66": 62.0}, "density_g_per_cm3": 4.9, "hydrostatic_bulk_modulus_GPa": 94.8, "bulk_modulus_bounds_GPa": [94.8, 95.2], "shear_modulus_bounds_GPa": [47.3, 48.3], "universal_anisotropy_index": 0.1, "bulk_over_shear_modulus": 1.99, "young_moduli_along_x_y_z_GPa": [125, 125, 108], "linear_compressibilities_along_x_y_z_per_TPa": [3.24, 3.24, 4.06], "longitudinal_sound_speed_km_per_s": 5.69, "transverse_sound_speed_km_per_s": 3.12, "mean_sound_speed_km_per_s": 3.48, "debye_temperature_K": 401, "minimum_lattice_thermal_conductivity_W_per_m_K": 0.99}, "ground_state": {"method": "r²SCAN", "program": "dft", "energy_above_hull_meV_per_atom": 5, "magnetic_order": "none"}, "run_times": {"this_property": ["r²SCAN relaxation in a fixed cell for the elastic constants, 2 runs (9 atoms, 128 k-points): 9 s (4 steps) and 10 s (5 steps) on 16 vCPUs (AMD EPYC).", "r²SCAN relaxation in a fixed cell for the elastic constants, 2 runs (9 atoms, 128 k-points, 4 steps): 11 to 16 s each on 4 vCPUs (AMD EPYC).", "Together these used 6.9 vCPU-minutes."]}}